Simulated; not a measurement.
{"series": "N on O's site in In2O3, at each charge, as a scatterer of heat", "what_changes": "the charge", "about": "These values are gathered from the members' own records, and the series may have further members that aren't given here. A pair of members is compared in the methods that have both. The methods disagree on it if two put it in opposite orders, each by more than any stated margin, and it's otherwise too close to tell if one is within that margin. Signs are counted likewise. A percentage is null where the mean size is within the margin. Agreement between methods doesn't show that they're right.", "quantities": [{"quantity": "the thermal resistivity that 1e20 defects per cm³ add at 300 K, in m K/kW", "methods_and_checks": ["Each value is from VASP's force constants in that method, our T-matrix for one defect, and phono3py's Boltzmann equation, with our own sum over the three lowest branches. HSE06 and PBEsol take part of their force constants from r²SCAN, so the three aren't independent. Scattering by free carriers is left out, and for dopants that give them the measured added resistivity is typically four times r²SCAN's. For other impurities r²SCAN's is typically off by a factor of 1.6, either way. Both missed our pass mark of 1.5. Defects nearly always lower the conductivity, so the tally of signs says little here."], "members": [{"member": "a charge of +3", "note": "It's rough in every method, for a reason that its own record gives. In r²SCAN the guest has moved 0.9 Å off the site of the O that it replaces, so it isn't a plain substitution.", "r²SCAN": 49.8, "HSE06": 47.7, "PBEsol": 61.7}, {"member": "a charge of 0", "r²SCAN": 4.76, "HSE06": 4.07, "PBEsol": 6.5}, {"member": "a charge of −1", "r²SCAN": 1.3, "HSE06": 1.38, "PBEsol": 1.36}], "agreement": {"all methods": {"on_each_member's_sign": {"agree": 3, "disagree": 0}, "on_each_pair's_order": {"agree": 3, "disagree": 0}}, "HSE06 against r²SCAN": {"on_each_member's_sign": {"agree": 3, "disagree": 0}, "on_each_pair's_order": {"agree": 3, "disagree": 0}, "mean_difference": -0.903, "mean_absolute_difference_as_percent_of_the_mean_size": 5.1, "mean_absolute_difference_in_changes_between_members_as_percent_of_their_mean_size": 4.5}, "PBEsol against r²SCAN": {"on_each_member's_sign": {"agree": 3, "disagree": 0}, "on_each_pair's_order": {"agree": 3, "disagree": 0}, "mean_difference": 4.57, "mean_absolute_difference_as_percent_of_the_mean_size": 24.5, "mean_absolute_difference_in_changes_between_members_as_percent_of_their_mean_size": 24.4}}}, {"quantity": "the fall in the conductivity, as a mean over directions, at 300 K with 1e20 defects per cm³, in per cent", "methods_and_checks": ["Each value is from VASP's force constants in that method, our T-matrix for one defect, and phono3py's Boltzmann equation, with our own sum over the three lowest branches. HSE06 and PBEsol take part of their force constants from r²SCAN, so the three aren't independent. Scattering by free carriers is left out, and for dopants that give them the measured added resistivity is typically four times r²SCAN's. For other impurities r²SCAN's is typically off by a factor of 1.6, either way. Both missed our pass mark of 1.5. Defects nearly always lower the conductivity, so the tally of signs says little here."], "members": [{"member": "a charge of +3", "note": "It's rough in every method, for a reason that its own record gives. In r²SCAN the guest has moved 0.9 Å off the site of the O that it replaces, so it isn't a plain substitution.", "r²SCAN": 39.1, "HSE06": 36.9, "PBEsol": 43.0}, {"member": "a charge of 0", "r²SCAN": 5.8, "HSE06": 4.8, "PBEsol": 7.3}, {"member": "a charge of −1", "r²SCAN": 1.7, "HSE06": 1.7, "PBEsol": 1.6}], "agreement": {"margin": 1.0, "all methods": {"on_each_member's_sign": {"agree": 3, "disagree": 0}, "on_each_pair's_order": {"agree": 3, "disagree": 0}}, "HSE06 against r²SCAN": {"on_each_member's_sign": {"agree": 3, "disagree": 0}, "on_each_pair's_order": {"agree": 3, "disagree": 0}, "mean_difference": -1.07, "mean_absolute_difference_as_percent_of_the_mean_size": 6.9, "mean_absolute_difference_in_changes_between_members_as_percent_of_their_mean_size": 5.9}, "PBEsol against r²SCAN": {"on_each_member's_sign": {"agree": 3, "disagree": 0}, "on_each_pair's_order": {"agree": 3, "disagree": 0}, "mean_difference": 1.77, "mean_absolute_difference_as_percent_of_the_mean_size": 11.8, "mean_absolute_difference_in_changes_between_members_as_percent_of_their_mean_size": 10.7}}}, {"quantity": "the guest's mean stiffness against being moved alone, as a change in per cent from that of the atom that it replaces", "methods_and_checks": ["Each value is from VASP's force constants in that method, our T-matrix for one defect, and phono3py's Boltzmann equation, with our own sum over the three lowest branches. HSE06 and PBEsol take part of their force constants from r²SCAN, so the three aren't independent. Scattering by free carriers is left out, and for dopants that give them the measured added resistivity is typically four times r²SCAN's. For other impurities r²SCAN's is typically off by a factor of 1.6, either way. Both missed our pass mark of 1.5."], "members": [{"member": "a charge of +3", "note": "It's rough in every method, for a reason that its own record gives. In r²SCAN the guest has moved 0.9 Å off the site of the O that it replaces, so it isn't a plain substitution.", "r²SCAN": 69.0, "HSE06": 90.0, "PBEsol": 71.0}, {"member": "a charge of 0", "r²SCAN": -2.0, "HSE06": -1.0, "PBEsol": -1.0}, {"member": "a charge of −1", "r²SCAN": 42.0, "HSE06": 44.0, "PBEsol": 41.0}], "agreement": {"margin": 2.0, "all methods": {"on_each_member's_sign": {"agree": 2, "disagree": 0, "too_close_to_tell": 1}, "on_each_pair's_order": {"agree": 3, "disagree": 0}}, "HSE06 against r²SCAN": {"on_each_member's_sign": {"agree": 2, "disagree": 0, "too_close_to_tell": 1}, "on_each_pair's_order": {"agree": 3, "disagree": 0}, "mean_difference": 8.0, "mean_absolute_difference_as_percent_of_the_mean_size": 21.2, "mean_absolute_difference_in_changes_between_members_as_percent_of_their_mean_size": 28.2}, "PBEsol against r²SCAN": {"on_each_member's_sign": {"agree": 2, "disagree": 0, "too_close_to_tell": 1}, "on_each_pair's_order": {"agree": 3, "disagree": 0}, "mean_difference": 0.667, "mean_absolute_difference_as_percent_of_the_mean_size": 3.5, "mean_absolute_difference_in_changes_between_members_as_percent_of_their_mean_size": 4.2}}}]}